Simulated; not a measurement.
{"reaction": "Ru(MeCp)(dmpd) → Ru(MeCp) + dmpd", "what": "Loss of dmpd from (2,4-dimethylpentadienyl)(methylcyclopentadienyl)ruthenium as a radical, in the gas", "ligands": {"MeCp": "methylcyclopentadienyl", "dmpd": "2,4-dimethylpentadienyl"}, "about": "Each species is calculated as one uncharged molecule in vacuum, in its lowest form found, whatever its form in a real solid, liquid or vapour. Molecules are chosen to fill series, and some have never been made.", "series": ["Loss of dmpd from Ru(dmpd)Z as a radical, in the gas"], "method": {"program": "The DFT code, in Gaussian basis sets, with all electrons and scalar relativity (X2C).", "structures": "Shapes, conformers and spins were searched with the learned potential OrbMol-v2. The lowest few of each spin were then relaxed in PBE0-D3(BJ), which also gave the harmonic vibrations. That used x2c-TZVPPall on C and H, and the energies' basis on other atoms.", "energies": "Single points on those structures, each with a search for lower electronic states, in x2c-TZVPPall (quadruple zeta from K on) with added diffuse functions, and with no counterpoise correction. Open shells are unrestricted, and so is a singlet where that lowers it. Each species has the spin that is lowest in ωB97M-V, which is the main method. ωB97M(2) is a double hybrid. Its second-order term can fail badly for a partly filled d shell, above all in the first row.", "CCSD(T)": "On restricted Hartree–Fock orbitals, in x2c-TZVPPall, plus MP2's change on going to x2c-QZVPPall with added diffuse functions. Hf to Hg instead have cc-pwCVTZ-PP and cc-pwCVQZ-PP, with core potentials. The valence is correlated, with any shells just under it, and the rest is frozen. It isn't extrapolated to a complete basis.", "thermal_terms": "An ideal gas at 1 bar, of rigid rotors with PBE0-D3(BJ)'s unscaled harmonic vibrations. The entropy of modes under about 100 cm⁻¹ is damped by Grimme's formula. Only one conformer counts, so entropies and free energies of floppy molecules are rough. All the methods share these terms, and the spin–orbit shift.", "charges_and_bond_orders": "Intrinsic charges and spin populations come from the DFT code's own form of intrinsic atomic orbitals, and bond orders are Wiberg–Mayer indices in similar orbitals.", "spin_orbit_coupling": "Its shift is that of self-consistent two-component PBE0, in a triple-zeta basis with spin–orbit core potentials on heavy atoms. A light degenerate radical has its first-order lowering instead, and a free F, Cl or Br atom has its hydride's shift plus that lowering (an atom's from the DFT code's built-in PBE atom)."}, "check_against_measurements": "This reaction counts as unchecked, as the check had too few cases like it. On 30 measured transition metals' bond enthalpies (nearly all to F, Cl or methyl, and none of them to Zr or Hf), ωB97M-V is off by a mean of 18 kJ/mol (4.8%), and passes the marks that were set beforehand.", "check_of_the_search": "Of 139 random reactions that were searched again, with 2.5 times the effort and other random starts, 0 of 263 species and 2 of 32 saddles came out over 4 kJ/mol lower. The largest fall in a barrier was 41 kJ/mol (13%). The reaction enthalpies moved by a mean of 0.1 kJ/mol (0.04%). That leaves out 1 whose repeat hadn't ended.", "doubts": ["Some of these results are doubtful; see the notes after them."], "products_less_reactants": {"enthalpy_at_298_K_kJ_per_mol": {"ωB97M-V": 501.9, "PBE0-D3(BJ)": 496.0, "r²SCAN-D4": 496.3, "ωB97M(2)": 557.9, "CCSD(T)": 538.7}, "agreement": "The 5 values agree on its sign. They span 62 kJ/mol, or 12% of ωB97M-V's.", "its_parts_kJ_per_mol": {"ωB97M-V electronic energy": 518.3, "spin–orbit shift": -1.4, "PBE0-D3(BJ) zero-point energy": -19.5, "heating to 298 K": 4.6}, "PBE0-D3(BJ)_entropy_at_298_K_J_per_mol_K": 224, "ωB97M-V_Gibbs_energy_at_1_bar_kJ_per_mol": {"298 K": 435, "500 K": 389, "700 K": 344}, "D3(BJ)_dispersion's_part_of_PBE0's_value_kJ_per_mol": 26.8}, "the_broken_bond_in_PBE0-D3(BJ)": {"ligand": "dmpd", "binds": "by 5 of its 5 possible donor atoms", "distances_Å": {"Ru–C": [2.147, 2.148, 2.153, 2.153, 2.172]}, "sum_of_those_bonds'_orders": 2.09, "ligand's_intrinsic_charge_e": -0.37, "ligand's_Bader_charge_e": -0.4, "electronic_energy_to_part_the_unrelaxed_fragments_kJ_per_mol": 659, "their_relaxation_afterwards_kJ_per_mol": {"the rest": -15, "the ligand": -130}}, "ceilings_on_the_rate": {"method": "A rough ceiling, as no path was searched: the equilibrium constant, times the rate at which the two products would rejoin if every collision of hard spheres 5 Å across did so, and at most kT/h. A barrier to rejoining, a change of spin or the need to line up makes the real rate lower, perhaps by powers of ten. It's the forward rate alone, in the high-pressure limit, so a small molecule at a reactor's pressure can be far slower, and a surface far faster. The rates aren't checked against measurements, and an error of 10 kJ/mol changes one 8-fold at 300 °C. The methods share their entropies, whose error can be tenfold too, and isn't in the spread.", "200 °C": {"log10_of_the_rate_per_s": {"ωB97M-V": -34.0, "PBE0-D3(BJ)": -33.3, "r²SCAN-D4": -33.3, "ωB97M(2)": -40.1, "CCSD(T)": -38.0}, "spread_across_methods_in_powers_of_ten": 6.8, "in_ωB97M-V": {"set_by": "the products' parting", "ΔH_kJ_per_mol": 502, "log10_of_the_prefactor_of_exp(−ΔH/RT)_per_s": 21.5}}, "300 °C": {"log10_of_the_rate_per_s": {"ωB97M-V": -24.3, "PBE0-D3(BJ)": -23.8, "r²SCAN-D4": -23.8, "ωB97M(2)": -29.4, "CCSD(T)": -27.7}, "spread_across_methods_in_powers_of_ten": 5.6, "in_ωB97M-V": {"set_by": "the products' parting", "ΔH_kJ_per_mol": 501, "log10_of_the_prefactor_of_exp(−ΔH/RT)_per_s": 21.4}}, "400 °C": {"log10_of_the_rate_per_s": {"ωB97M-V": -17.5, "PBE0-D3(BJ)": -17.1, "r²SCAN-D4": -17.1, "ωB97M(2)": -21.9, "CCSD(T)": -20.4}, "spread_across_methods_in_powers_of_ten": 4.8, "in_ωB97M-V": {"set_by": "the products' parting", "ΔH_kJ_per_mol": 501, "log10_of_the_prefactor_of_exp(−ΔH/RT)_per_s": 21.3}}}, "species": [{"species": "Ru(MeCp)(dmpd)", "name": "(2,4-dimethylpentadienyl)(methylcyclopentadienyl)ruthenium", "formula": "C13H18Ru", "spin": "singlet", "spins_tried": ["singlet", "triplet", "quintet"], "starts_relaxed": {"by the learned potential": 46, "by DFT, until clearly higher": 8}, "in_PBE0-D3(BJ)": {"bonds_to_the_centre": [{"ligand": "MeCp", "count": 1, "binds": "by 5 of its 5 possible donor atoms", "distances_Å": {"Ru–C": [2.165, 2.178, 2.202, 2.228, 2.233]}, "sum_of_those_bonds'_orders": 1.51, "ligand's_intrinsic_charge_e": -0.29}, {"ligand": "dmpd", "count": 1, "binds": "by 5 of its 5 possible donor atoms", "distances_Å": {"Ru–C": [2.147, 2.148, 2.153, 2.153, 2.172]}, "sum_of_those_bonds'_orders": 2.09, "ligand's_intrinsic_charge_e": -0.37}], "angles_degrees": {"MeCp–Ru–dmpd": [174]}, "centre's_charge_e": {"intrinsic": 0.66, "Bader": 0.68}, "dipole_moment_D": 1.22, "highest_filled_level_eV": -5.68, "orbital_gap_eV": 5.47, "zero_point_energy_kJ_per_mol": 718.9, "entropy_at_298_K_J_per_mol_K": 494, "strongest_harmonic_infrared_bands_[cm⁻¹,km/mol]": [[824, 33], [3039, 71], [3047, 33], [3107, 35], [3131, 86]], "atoms_Å": "Ru 0.000 0.000 0.000; C -1.051 -1.895 -0.540; C 0.285 -1.929 -1.022; C 0.705 -2.120 -2.438; C 1.154 -1.828 0.109; C 0.338 -1.732 1.277; C -1.021 -1.776 0.874; H -1.938 -1.945 -1.155; H 1.666 -1.642 -2.629; H 0.806 -3.183 -2.669; H -0.027 -1.699 -3.128; H 2.231 -1.866 0.081; H 0.696 -1.647 2.292; H -1.879 -1.722 1.526; C 0.966 1.517 1.184; C -0.441 1.739 1.180; C -1.222 1.721 2.461; C -1.164 1.834 -0.042; C -0.654 1.547 -1.339; C -1.640 1.351 -2.455; C 0.733 1.304 -1.548; H 1.380 1.228 2.146; H 1.638 2.131 0.603; H -2.249 1.382 2.312; H -1.254 2.724 2.897; H -0.744 1.066 3.190; H -2.244 1.900 0.044; H -1.278 0.597 -3.155; H -2.620 1.042 -2.088; H -1.764 2.282 -3.016; H 0.979 0.866 -2.512; H 1.489 1.987 -1.190"}}, {"species": "Ru(MeCp)", "name": "(methylcyclopentadienyl)ruthenium", "formula": "C6H7Ru", "spin": "doublet", "⟨S²⟩_in_ωB97M-V": 0.757, "spins_tried": ["doublet", "quartet", "sextet"], "electronic_energies_of_other_low_spins_over_this_one_kJ_per_mol": {"quartet": {"ωB97M-V": 29.9, "PBE0-D3(BJ)": 30.5, "r²SCAN-D4": 31.0, "ωB97M(2)": 56.4}}, "starts_relaxed": {"by the learned potential": 58, "by DFT, until clearly higher": 3}, "in_PBE0-D3(BJ)": {"bonds_to_the_centre": [{"ligand": "MeCp", "count": 1, "binds": "by 5 of its 5 possible donor atoms", "distances_Å": {"Ru–C": [2.09, 2.118, 2.118, 2.162, 2.163]}, "sum_of_those_bonds'_orders": 2.4, "ligand's_intrinsic_charge_e": -0.32}], "centre's_charge_e": {"intrinsic": 0.32, "Bader": 0.31}, "centre's_intrinsic_spin_population": 0.81, "dipole_moment_D": 1.41, "highest_filled_level_eV": -3.98, "orbital_gap_eV": 2.29, "zero_point_energy_kJ_per_mol": 287.9, "entropy_at_298_K_J_per_mol_K": 354, "strongest_harmonic_infrared_bands_[cm⁻¹,km/mol]": [[238, 74], [796, 42], [851, 21], [1034, 23], [3037, 32]], "atoms_Å": "Ru 0.000 0.000 0.000; C -1.946 0.926 -0.184; C -1.064 1.662 0.687; C -0.669 3.087 0.511; C -0.765 0.847 1.837; C -1.323 -0.432 1.596; C -2.054 -0.383 0.346; H -2.411 1.304 -1.082; H 0.294 3.290 0.982; H -0.598 3.349 -0.546; H -1.408 3.752 0.968; H -0.200 1.157 2.703; H -1.261 -1.289 2.250; H -2.622 -1.199 -0.078"}}, {"species": "dmpd", "name": "2,4-dimethylpentadienyl radical", "formula": "C7H11", "smiles": "[CH2]C(C)=CC(=C)C", "spin": "doublet", "⟨S²⟩_in_ωB97M-V": 0.806}], "notes_on_the_results": {"doubts": ["ωB97M-V's reaction energy is 37 kJ/mol below CCSD(T)'s 555 (both electronic), so the main value is unsure.", "The reaction energy by ωB97M(2) lies 56 kJ/mol outside the range of ωB97M-V, PBE0-D3(BJ) and r²SCAN-D4. Either side may be wrong, as where one determinant describes a species badly."]}, "run_times": ["search over shapes, conformers and spins, with the learned potential OrbMol-v2, 3 runs (14 to 32 atoms): 71 to 265 s each on 4 vCPUs (AMD EPYC).", "PBE0-D3(BJ) relaxations and vibrations, in the DFT code (32 atoms): 1,145 s on 16 vCPUs (AMD EPYC).", "single points in four functionals, with PBE0's charges and bond orders, in the DFT code (32 atoms): 287 s on 16 vCPUs (AMD EPYC).", "PBE0-D3(BJ) relaxations and vibrations, in the DFT code, 2 runs (14 to 18 atoms): 41 to 418 s each on 8 vCPUs (AMD EPYC).", "single points in four functionals, with PBE0's charges and bond orders, in the DFT code, 3 runs (14 to 18 atoms): 38 to 273 s each on 8 vCPUs (AMD EPYC).", "PBE0 single points without and with spin–orbit coupling, in the DFT code (32 atoms): 49 s on 16 vCPUs (AMD EPYC).", "CCSD(T) in a triple-zeta basis, and MP2 in a quadruple-zeta one, in the DFT code (32 atoms): 120 s on one H200.", "PBE0 single points without and with spin–orbit coupling, in the DFT code, 2 runs (14 to 18 atoms): 74 to 116 s each on 4 vCPUs (AMD EPYC).", "CCSD(T) in a triple-zeta basis, and MP2 in a quadruple-zeta one, in the DFT code, in which at least one calculation stopped for want of memory (14 atoms): 1,358 s on 16 vCPUs (AMD EPYC).", "CCSD(T) in a triple-zeta basis, and MP2 in a quadruple-zeta one, in the DFT code (14 atoms): 877 s on 32 vCPUs (AMD EPYC).", "CCSD(T) in a triple-zeta basis, and MP2 in a quadruple-zeta one, in the DFT code (18 atoms): 644 s on 16 vCPUs (AMD EPYC).", "PBE0-D3(BJ) single points of the two unrelaxed fragments, in the DFT code (14 atoms): 21 s on 8 vCPUs (AMD EPYC)."]}